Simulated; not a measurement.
{"formula": "Li2Pd3B", "space_group": "P4_332", "property": "sound speeds, the Debye temperature, and rough estimates of the thermal conductivity", "method": {"name": "Christoffel's equation for sound, starting from the crystal as relaxed in BLYP", "program": "dft", "run_in": "BLYP", "by_quantity": ["Debye temperature, longitudinal speed of sound, transverse speed of sound: BLYP, from the elastic constants"], "in_general": "The elastic constants, from strained cells in the ground state's own method, give the speeds and the Debye temperature. Cahill's model gives the conductivity of a glass, and Slack's formula a rough one for the crystal, with no scattering calculated and the anharmonicity guessed from Poisson's ratio. In our test on 51 measured crystals, with r²SCAN's elastic constants, Slack's was typically off by a factor of 2.6, either way. The ground state's own program gives the stresses. Our own scripts fit the elastic constants to them, and apply the published formulas."}, "caution": "Some of these results are doubtful; see the notes after them.", "structure": {"cell": {"a": 6.922}, "sites": [["Li", "8c", 0.4474, 0.4474, 0.4474], ["Pd", "12d", 0.125, 0.693, 0.557], ["B", "4a", 0.125, 0.125, 0.125]], "relaxed_in": "BLYP", "starting_structure": "a measured one from the Crystallography Open Database"}, "values": {"longitudinal_sound_speed_of_a_polycrystal_in_km/s": 4.42, "shear_sound_speed_of_a_polycrystal_in_km/s": 1.82, "Debye_mean_of_the_sound_speeds_in_km/s": 2.03, "highest_sound_speed_in_any_direction_in_km/s": 4.72, "lowest_sound_speed_in_any_direction_in_km/s": 1.26, "acoustic_impedance_of_a_polycrystal_in_MRayl": 30.4, "Debye_temperature_from_the_elastic_constants_in_K": 251, "least_lattice_thermal_conductivity_at_300_K_by_Cahill's_model_in_W/(m_K)": 0.72, "lattice_thermal_conductivity_at_300_K_by_Slack's_formula_in_W/(m_K)": null}, "notes_on_the_results": {"notes": ["Sound, from the elastic constants by the DFT code's BLYP: in a polycrystal 4.42 km/s lengthwise and 1.82 in shear, from a bulk modulus of 104 GPa, a shear modulus of 22.9 GPa and a density of 6.89 g/cm³. Its acoustic impedance is 30.4 MRayl.", "The three waves' speeds in km/s are 4.15, 2.33 and 2.33 along a. Over all directions they range from 1.26 to 4.72.", "Debye temperature: 251 K, from a mean speed of 2.03 km/s, which is over the single crystal's directions and weights the slowest waves most.", "Cahill's model gives 0.72 W/(m K) at 300 K for the conductivity that its lattice would have as a glass, which is roughly the least that it could have.", "In BLYP it is a metal, whose electrons carry and scatter heat, so Slack's estimate is left out.", "A strain moves atoms by up to 0.08 Å, so a constant may depend on the strain's size."]}, "run_times": {"this_calculation": ["BLYP relaxation in a fixed cell for the elastic constants, 3 runs (24 atoms, 10×10×10 k-mesh): from 26 s (3 steps) to 6.0 min (8 steps) on 16 vCPUs (AMD EPYC), summing to 12 min.", "BLYP single point for the elastic constants (24 atoms, 10×10×10 k-mesh): 12 s on 16 vCPUs (AMD EPYC).", "Together these used 3.3 vCPU-hours."]}}